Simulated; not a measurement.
{"property": "migration barrier of a dopant or an impurity", "host": "GeO2", "host_structure": "rutile", "guest": "Sb", "defect": "interstitial Sb", "charge": 5, "unpaired_electrons": 0, "choice_of_charge": "A rough first look in r²SCAN tried the charges +5, +3, +1 and −1, and set aside −1, for which it had no lowest form that held its carriers. This one was taken as the lowest of the rest over part of the gap. It needn't be the stable one at a given Fermi level.", "definition": "The highest point of the lowest path that was found on which the guest can travel without end in at least one direction, counted from the defect's lowest form (a form is a relaxed local minimum), at a fixed charge and spin. As for diffusion in equilibrium, the path needn't pass through that form, though a guest that starts there has to get out of it first. The guest may take a host atom's site while that atom stays beside it (within 3.3 Å for the lowest form, unless the path has a lower one, and about 4.7 Å on the way, or 0.3 Å more in the larger cell). It leaves out the energy to form the defect, and any trapping at others.", "method": "Plane-wave PAW DFT in our DFT code, on the host's r²SCAN lattice, with the supercell fixed and all atoms free. Forms were relaxed from many starts and joined by climbing-image elastic bands, in r²SCAN at 420 eV, in 96 sites with one mean-value k-point. The search then went on from its low forms and hops in 288 sites with one mean-value k-point. In all it took 127 relaxations and 101 bands in r²SCAN. r²SCAN's barrier is from single points on the deciding structures, at 520 eV with 2×2×2 k-points. HSE06's adds to each of those the change from r²SCAN to HSE06 in the 96-site cell, where both relaxed the forms and the bands. HSE06 had no search of its own. The barrier has no spin polarisation. Single points at 420 eV, with the searches' k-points, then tested the lowest form and the highest saddle against r²SCAN's triplet and, if that lay under 2.5 eV above, against a start with opposite spins. Warnings about magnetism can come from those. A charged cell has a uniform background, and no correction, which would nearly cancel in a barrier. There is no zero-point, thermal, spin–orbit or added dispersion term.", "known_errors": "Against measured barriers of interstitials, r²SCAN missed 13 in covalent semiconductors, mostly silicon, by 0.11 eV on average (at worst 0.75 too low); 5 of H, Li and He in TiO₂, SnO₂ and In₂O₃ by 0.42 eV on average (at worst 1.15 too low); and 10 loosely measured ones, most in nitrides, by 0.43 eV on average (at worst 1.15 too low). HSE06 did about as well. None was of a halogen or in HfO₂, ZrO₂ or Al₂O₃, and a measured barrier can include trapping or be along a harder direction. The search can miss a lower form or path. A second one, with other random starts and twice the effort, moved 3 of 97 barriers by over 0.1 eV. VASP, on the same structures, came within 0.02 eV of 18 r²SCAN barriers of closed-shell defects in hosts with a gap, on average, and 0.11 at worst.", "migration_barrier_eV": {"r2SCAN": 2.48, "HSE06": 2.53}, "r2SCAN_barrier_is_for_travel": "along [0 1 0]", "directions": {"about": "These are r²SCAN's as relaxed, and those by extent count from form A. Directions and planes are in the conventional cell, and stand for their equivalents, which together may span more dimensions than one path does. All but the lowest had a lighter search, and so are upper bounds.", "r2SCAN_barriers_by_extent_of_travel_eV": {"along [0 1 0]": 2.48, "within the (0 0 1) plane": 2.69, "in all three dimensions": 3.3}, "if_it_never_rests_on_a_host_site": {"r2SCAN_barrier_eV": 1.59, "from_a_form_whose_r2SCAN_energy_is_eV": 1.71, "which_is": "Sb between the sites. Nearest to the guest are 6 O at 1.87 to 2.11 Å."}}, "path": {"about": "Structures and energies here are r²SCAN's as relaxed, before the final single points, and energies count from form A. A letter stands for all of a form's copies by symmetry, and a hop may be taken either way. Up to five of the lowest forms are listed, with those on the path. Other atoms than those named may lie well off their sites.", "forms": {"A": {"r2SCAN_energy_eV": 0.0, "is": "Sb on a site of Ge, with a displaced Ge atom 3.4 Å from it. Nearest to the guest are 6 O at 1.96 to 1.97 Å."}, "B": {"r2SCAN_energy_eV": 0.51, "is": "Sb on a site of Ge, with a displaced Ge atom 4.8 Å from it. Nearest to the guest are 6 O at 1.90 to 2.01 Å."}, "C": {"r2SCAN_energy_eV": 0.58, "is": "Sb on a site of Ge, with a displaced Ge atom 3.6 Å from it. Nearest to the guest are 6 O at 1.93 to 2.03 Å."}, "D": {"r2SCAN_energy_eV": 0.68, "is": "Sb on a site of Ge, with a displaced Ge atom 2.9 Å from it. Nearest to the guest are 6 O at 1.89 to 2.03 Å."}, "E": {"r2SCAN_energy_eV": 1.22, "is": "Sb on a site of Ge, with a displaced Ge atom 2.9 Å from it. Nearest to the guest are 6 O at 1.89 to 2.06 Å."}, "F": {"r2SCAN_energy_eV": 1.71, "is": "Sb between the sites. Nearest to the guest are 6 O at 1.87 to 2.11 Å."}, "G": {"r2SCAN_energy_eV": 1.88, "is": "Sb 0.4 Å from a site of Ge, with a displaced Ge atom 2.7 Å from it. Nearest to the guest are 6 O at 1.86 to 2.18 Å."}, "H": {"r2SCAN_energy_eV": 1.88, "is": "Sb between the sites. Nearest to the guest are 6 O at 1.89 to 2.01 Å."}}, "hops": [{"hop": 1, "between": ["D", "E"], "largest_moves": "Ge by 1.1 Å", "r2SCAN_energies_along_it_eV": [0.68, 0.88, 1.41, 1.29, 1.22]}, {"hop": 2, "between": ["E", "C"], "largest_moves": "Ge by 1.4 Å", "r2SCAN_energies_along_it_eV": [1.22, 1.53, 1.29, 0.77, 0.58]}, {"hop": 3, "between": ["C", "A"], "largest_moves": "Ge by 1.4 Å", "r2SCAN_energies_along_it_eV": [0.58, 0.86, 0.38, 0.07, 0.0]}, {"hop": 4, "between": ["E", "B"], "largest_moves": "Ge by 1.3 Å", "r2SCAN_energies_along_it_eV": [1.22, 1.4, 0.82, 0.56, 0.51]}, {"hop": 5, "between": ["G", "B"], "largest_moves": "Ge by 1.7 Å and Ge by 1.5 Å", "r2SCAN_energies_along_it_eV": [1.88, 2.39, 1.72, 1.24, 1.18, 0.61, 0.51]}, {"hop": 6, "between": ["F", "G"], "largest_moves": "Sb by 1.5 Å", "r2SCAN_energies_along_it_eV": [1.71, 2.0, 2.48, 2.27, 1.99, 1.88], "is_the_highest": true}, {"hop": 7, "between": ["F", "H"], "largest_moves": "Ge by 1.1 Å", "r2SCAN_energies_along_it_eV": [1.71, 1.9, 2.27, 1.99, 1.88]}], "a_sequence_of_hops_that_repeats": [1, 2, 3, 3, 2, 4, 5, 6, 7, 7, 6, 5, 4, 1], "at_the_highest_saddle": "Nearest to the guest are 4 O at 1.84 to 2.00 Å."}, "r2SCAN_as_relaxed_by_sites_in_the_supercell_eV": {"96": 2.65, "288": 2.48, "96, for the larger cell's form and saddle": 2.49}, "structures": {"about": "The cells are the host's r²SCAN ones. The atoms are those within 4.5 Å of the guest, in Å from it, as r²SCAN relaxed them. The saddle needn't lie beside the lowest form.", "space_group": "P4_2/mnm (136)", "conventional_cell_ang": [[4.41, 0.0, 0.0], [0.0, 4.41, 0.0], [0.0, 0.0, 2.87]], "supercell_ang": [[8.821, 8.821, 8.609], [8.821, -8.821, -8.609], [-8.821, 8.821, -8.609]], "lowest_form": ["Sb 0.00 0.00 0.00", "O -0.86 -0.88 1.52", "O 0.87 0.88 1.52", "O -1.43 1.35 0.01", "O 1.43 -1.35 0.01", "O -0.88 -1.00 -1.46", "O 0.89 1.00 -1.45", "Ge 0.00 0.00 2.98", "O -3.09 -1.30 0.10", "O 3.09 1.31 0.10", "O -1.41 -3.05 0.06", "O 1.41 3.06 0.06", "Ge 0.11 1.77 -2.90", "Ge -0.10 -1.78 -2.90", "O 1.55 -1.30 -2.78", "O -1.55 1.30 -2.78", "O 1.35 -1.33 2.93", "O -1.34 1.33 2.93", "Ge 2.23 -2.21 1.53", "Ge -2.23 2.22 1.53", "Ge -2.24 -2.23 1.53", "Ge 2.24 2.23 1.53", "Ge -2.43 -2.24 -1.30", "Ge 2.43 2.24 -1.30", "Ge 2.41 -2.26 -1.35", "Ge -2.41 2.26 -1.35", "O 0.79 -3.44 -1.44", "O -0.79 3.45 -1.44", "O 0.84 -3.50 1.48", "O -0.84 3.51 1.48", "O -3.56 0.88 1.50", "O 3.57 -0.87 1.50", "O -3.63 0.87 -1.36", "O 3.63 -0.86 -1.36", "O -1.41 -3.03 -2.80", "O 1.41 3.03 -2.80", "O 3.08 -3.10 0.10", "O -3.08 3.11 0.10", "Ge -0.02 -4.38 0.08", "Ge 0.02 4.39 0.08", "O -3.15 -1.36 -2.79", "O 3.15 1.36 -2.79", "O -0.90 -0.95 -4.24", "O 0.90 0.95 -4.24", "O -3.05 -1.33 2.94", "O -1.35 -3.05 2.94", "O 3.06 1.34 2.94", "O 1.35 3.05 2.94", "Ge -4.49 0.03 0.10", "Ge 4.49 -0.03 0.10"], "highest_saddle": ["Sb 0.00 0.00 0.00", "O 1.83 0.12 0.00", "O -0.84 -0.32 -1.62", "O -0.84 -0.32 1.62", "O -1.09 1.68 0.00", "O 0.99 -2.10 1.35", "O 0.99 -2.10 -1.35", "O -1.36 -2.42 0.00", "O 1.03 2.27 1.38", "O 1.03 2.27 -1.38", "O -2.92 0.18 0.00", "Ge -2.28 1.10 -1.53", "Ge -2.28 1.10 1.53", "Ge 0.25 -3.13 0.00", "Ge 0.21 -1.25 2.90", "Ge 0.21 -1.25 -2.90", "Ge 2.59 1.09 1.49", "Ge 2.59 1.09 -1.49", "O 1.57 0.12 -2.80", "O 1.57 0.12 2.80", "Ge 0.30 3.35 0.00", "O -1.23 1.89 -2.85", "O -1.23 1.89 2.85", "O 3.32 1.94 0.00", "O -1.19 -2.54 2.83", "O -1.19 -2.54 -2.83", "O 3.84 -0.28 -1.44", "O 3.84 -0.28 1.44", "O 3.33 -2.48 0.00", "O -2.97 0.18 -2.92", "O -2.97 0.18 2.92", "O -3.45 -2.00 1.44", "O -3.45 -2.00 -1.44", "Ge -2.24 -3.36 -1.47", "Ge -2.24 -3.36 1.47", "Ge 0.18 3.21 2.86", "Ge 0.18 3.21 -2.86", "O -0.67 4.03 -1.40", "O -0.67 4.03 1.40", "O -0.66 -0.34 -4.28", "O -0.66 -0.34 4.28", "O -3.42 2.45 1.41", "O -3.42 2.45 -1.41"]}, "warnings_in_any_run_including_those_set_aside": {"cutoff_below_recommended": "The cutoff of 420 eV is below the recommended 500 eV.", "neb_end_point": "The last end point is at least 0.408 eV higher than another geometry on the same side of the energy maximum, so the barrier from this end point is underestimated.", "lost_moment": "An atom or the cell lost its initial magnetic moment."}, "run_times": ["a first look at one charge, with several r²SCAN relaxations side by side, in our DFT code (97 atoms): 228 s on 16 vCPUs (AMD EPYC).", "a stretch of the search, which is many r²SCAN relaxations and elastic bands, in our DFT code, 5 runs (97 to 289 atoms): 477 to 7,046 s each on 16 vCPUs (AMD EPYC).", "r²SCAN single point, in our DFT code, 2 runs (97 atoms): 18 to 19 s each on 16 vCPUs (AMD EPYC).", "r²SCAN single point, at the higher cutoff and on the finer mesh, in our DFT code, 3 runs (289 atoms): 354 to 404 s each on 16 vCPUs (AMD EPYC).", "relaxations in r²SCAN and then in HSE06, in our DFT code (97 atoms): 89 s on 16 vCPUs (AMD EPYC).", "elastic bands in r²SCAN and then in HSE06, with their ends' relaxations, in our DFT code, 2 runs (97 atoms): 312 to 381 s each on 16 vCPUs (AMD EPYC).", "HSE06 single point, in our DFT code (97 atoms): 65 s on 16 vCPUs (AMD EPYC).", "r²SCAN single points that test a closed shell against spin-polarised states, in our DFT code, 3 runs (97 to 289 atoms): 48 to 388 s each on 16 vCPUs (AMD EPYC)."]}